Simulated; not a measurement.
{"formula": "VPd5Al", "space_group": "P4/mmm", "property": "magnetic moments under pressure", "method": {"name": "r²SCAN, from cells of slightly less and more volume with the shape and atoms relaxed, at 0 K", "program": "dft", "known_error": "In our tests of r²SCAN on three strongly magnetic metals, the net moment's fall with pressure was within 12% of the measured one in two of them, but three times too small in YFe₂, and in 29 crystals whose d ln m/d ln V was 1 or more, another meta-GGA found no magnetic order in half, and typically differed by a factor of two in the rest."}, "notes": ["The remaining notes are on the crystal's structure and ground state.", "r²SCAN can give a metal moments that are too large, or that the real one lacks, and can choose the wrong order."], "structure": {"cell": {"a": 3.941, "c": 6.828}, "sites": [["V", "1a", 0, 0, 0], ["Pd", "1c", 0.5, 0.5, 0], ["Pd", "4i", 0, 0.5, 0.277], ["Al", "1d", 0.5, 0.5, 0.5]], "relaxed_in": "r²SCAN", "starting_structure": "a calculated one from the Alexandria database"}, "values": {"log_moment_slope_with_log_volume": 2.09, "hydrostatic_bulk_modulus_GPa": 163}, "ground_state": {"method": "r²SCAN", "program": "dft", "energy_above_hull_meV_per_atom": 50, "magnetic_order": "antiferromagnetic"}, "notes_on_the_results": {"notes": ["With 2% less and more volume (steps of 0.02 in ln V), and the shape and atoms relaxed, in the same magnetic order, the pressure changes by +3.42 and −3.09 GPa, which is a bulk modulus of 163 GPa. Each 1% of volume changes a by 0.33% and c by 0.34%.", "The integral of the spin density's size, which is 0.31 μB per atom, changes by −4.33% when squeezed and by +4.04% when stretched, so d ln m/d ln V is 2.09."]}, "run_times": {"this_property": ["r²SCAN relaxation in a fixed cell, 5 runs (14 atoms, 490 k-points, spin-polarised): from 33 s (1 step) to 83 s (2 steps) on 16 vCPUs (Intel Xeon), summing to 4.5 min."]}}